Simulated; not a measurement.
{"formula": "Ni3OF5", "space_group": "Pm", "property": "electric field gradients and quadrupole couplings", "method": {"name": "r²SCAN+U (U = 2.4 eV on Ni)", "program": "our DFT code", "known_error": "In our tests on 74 crystals, none a known magnet or with a U, 83 quadrupole couplings lay typically 10% from the measured ones, but small ones can be far off, and in four salts with nearly degenerate d orbitals Fe's Mössbauer splittings were mostly 1.6 to 3 times too large."}, "notes": ["The gradients are for atoms at rest. Vzz is the tensor's principal value of largest size. A coupling is the size of eQVzz/h, for the isotope's tabulated quadrupole moment Q (Stone, IAEA, INDC(NDS)-0833, 2021). A site's number counts its element's sites in the structure's order.", "The gradients are those of the magnetic state, whose order, uneven filling of the orbitals or slight distortion can give a site a gradient or an asymmetry that the structure's symmetry forbids. Where it makes a site's atoms differ, the largest is given. An NQR line leaves out the hyperfine field of that order, which would split it.", "The remaining notes are on the crystal's structure and ground state.", "In our tests on five chlorides and bromides, the gap in r²SCAN with a U was up to 1.5 eV too narrow. We have tested no fluoride, whose gap may be several eV too narrow.", "r²SCAN+U can choose the wrong magnetic order, or give one to a crystal that really has none."], "caution": "Some of these results are doubtful; see the notes after them.", "structure": {"cell": {"a": 6.578, "b": 3.055, "c": 10.413, "beta": 108.57}, "sites": [["Ni", "1a", 0, 0, 0], ["Ni", "1a", 0.3153, 0, 0.6571], ["Ni", "1a", 0.6519, 0, 0.3281], ["Ni", "1b", 0.158, 0.5, 0.341], ["Ni", "1b", 0.4789, 0.5, 0.9937], ["Ni", "1b", 0.8181, 0.5, 0.6642], ["O", "1a", 0.2201, 0, 0.4637], ["O", "1b", 0.1864, 0.5, 0.9983], ["F", "1a", 0.0869, 0, 0.2033], ["F", "1a", 0.4194, 0, 0.86], ["F", "1a", 0.5569, 0, 0.1269], ["F", "1a", 0.7497, 0, 0.5311], ["F", "1a", 0.8859, 0, 0.7954], ["F", "1b", 0.1212, 0.5, 0.6654], ["F", "1b", 0.4542, 0.5, 0.3259], ["F", "1b", 0.5171, 0.5, 0.6643], ["F", "1b", 0.788, 0.5, 0.9962], ["F", "1b", 0.8505, 0.5, 0.333]], "relaxed_in": "r²SCAN+U (U = 2.4 eV on Ni)", "starting_structure": "a calculated one from the Alexandria database"}, "values": {"sites": {"Ni1": {"Vzz_1e21_V_per_m2": 5.95, "asymmetry": 0.09, "isotope": "61Ni", "quadrupole_coupling_size_MHz": 23.3, "highest_NQR_line_MHz": 11.7}, "Ni2": {"Vzz_1e21_V_per_m2": -4.61, "asymmetry": 0.77, "isotope": "61Ni", "quadrupole_coupling_size_MHz": 18.0, "highest_NQR_line_MHz": 9.88}, "Ni3": {"Vzz_1e21_V_per_m2": -0.87, "asymmetry": 0.31, "isotope": "61Ni", "quadrupole_coupling_size_MHz": 3.4, "highest_NQR_line_MHz": 1.73}, "Ni4": {"Vzz_1e21_V_per_m2": 6.22, "asymmetry": 0.08, "isotope": "61Ni", "quadrupole_coupling_size_MHz": 24.4, "highest_NQR_line_MHz": 12.2}, "Ni5": {"Vzz_1e21_V_per_m2": -3.94, "asymmetry": 0.7, "isotope": "61Ni", "quadrupole_coupling_size_MHz": 15.4, "highest_NQR_line_MHz": 8.33}, "Ni6": {"Vzz_1e21_V_per_m2": -1.19, "asymmetry": 0.05, "isotope": "61Ni", "quadrupole_coupling_size_MHz": 4.65, "highest_NQR_line_MHz": 2.33}, "O1": {"Vzz_1e21_V_per_m2": 17.1, "asymmetry": 0.11, "Vzz_axis": "along a", "isotope": "17O", "quadrupole_coupling_size_MHz": 10.6, "highest_NQR_line_MHz": 3.16}, "O2": {"Vzz_1e21_V_per_m2": 17.8, "asymmetry": 0.13, "Vzz_axis": "at 89° to its shortest bond (to Ni)", "isotope": "17O", "quadrupole_coupling_size_MHz": 11.0, "highest_NQR_line_MHz": 3.29}, "F1": {"Vzz_1e21_V_per_m2": -8.92, "asymmetry": 0.56}, "F2": {"Vzz_1e21_V_per_m2": -9.53, "asymmetry": 0.46}, "F3": {"Vzz_1e21_V_per_m2": -9.83, "asymmetry": 0.47}, "F4": {"Vzz_1e21_V_per_m2": -9.02, "asymmetry": 0.47}, "F5": {"Vzz_1e21_V_per_m2": -9.68, "asymmetry": 0.43}, "F6": {"Vzz_1e21_V_per_m2": -9.42, "asymmetry": 0.37}, "F7": {"Vzz_1e21_V_per_m2": -9.23, "asymmetry": 0.4}, "F8": {"Vzz_1e21_V_per_m2": -9.81, "asymmetry": 0.42}, "F9": {"Vzz_1e21_V_per_m2": -8.63, "asymmetry": 0.59}, "F10": {"Vzz_1e21_V_per_m2": -9.74, "asymmetry": 0.45}}}, "ground_state": {"method": "r²SCAN+U", "program": "our DFT code", "energy_above_hull_meV_per_atom": 70, "magnetic_order": "antiferromagnetic"}, "notes_on_the_results": {"notes": ["By Löwdin's projections, O1's p orbital along the axis of Vzz holds 1.23 electrons, and the two across it 1.80 each on average; O2's p orbital along the axis of Vzz holds 1.20 electrons, and the two across it 1.80 each on average. These counts move charge from anions to cations, so they compare only between sites with like neighbours, and to about 0.03 electron. In our tests such counts followed large changes of a gradient, but not always those of about 10%.", "The gradient at Ni1, Ni2, Ni3, Ni4, Ni5 and Ni6 is less sure than the known error says. In our repeats of gradients over 0.3 × 10²¹ V/m² that passed our other checks, our DFT code's and VASP's sizes differed by over a quarter at 17 of 48 sites of Ni and 12 of 44 of Ir, against 4% of all others."]}, "run_times": {"this_property": ["Our DFT code, r²SCAN+U single point with electric field gradients (36 atoms, 100 k-points, spin-polarised): 3.0 min on 16 vCPUs (Intel Xeon).", "Our DFT code, r²SCAN+U single point (36 atoms, 100 k-points, spin-polarised): 3.5 min on 16 vCPUs (Intel Xeon).", "Together these used 1.7 vCPU-hours."]}}